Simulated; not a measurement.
{"formula": "CsNpO4", "space_group": "P2_1/c", "property": "Mössbauer parameters", "of": {"nucleus": "237Np"}, "method": {"name": "r²SCAN", "program": "dft", "known_error": "In our tests its isomer shifts missed 6 measured ones by 6 mm/s on average, of a range of 92."}, "notes": ["The parameters are for atoms at rest. They are calculated with harder PAW data than usual. Velocities are for the γ ray of 59.54 keV. The coupling is eQVzz, for the ground level's tabulated quadrupole moment Q of +3886 mb (Stone, IAEA, INDC(NDS)-0833, 2021). A site's number counts its element's sites in the structure's order.", "The isomer shift is against NpAl₂, from the density at the nucleus by a straight line that is fitted to the measured shifts of 6 sites. So few sites, of which only one is in a metal, make the known error itself unsure. The one of Np(VI) was missed by 16 mm/s when it was left out of the fit. We haven't compared this nucleus's calculated couplings with measured ones.", "Spin–orbit coupling is left out, which can move the gradients at and beside Np. In our tests it moved some heavy elements' by next to nothing, and Bi's in Bi₂Se₃ by over half.", "The remaining notes are on the crystal's structure and ground state.", "Where empty 5f levels set the gap, that in r²SCAN can be far narrower than a hybrid functional's, and we haven't tested it against measurement.", "With spin–orbit coupling a gap in r²SCAN is usually too narrow, so it needn't be nearer the real one than the gap without."], "values": {"sites": {"Np1": {"isomer_shift_mm_per_s": -76, "quadrupole_coupling_mm_per_s": 167.34, "Vzz_1e21_V_per_m2": 85.5, "asymmetry": 0.3, "Vzz_axis": "towards a neighbouring O"}, "Np2": {"isomer_shift_mm_per_s": -76, "quadrupole_coupling_mm_per_s": 168.29, "Vzz_1e21_V_per_m2": 86.0, "asymmetry": 0.28, "Vzz_axis": "towards a neighbouring O"}}, "mean_isomer_shift_mm_per_s": -76}, "structure": {"cell": {"a": 6.479, "b": 8.29, "c": 8.361, "beta": 91.09}, "sites": [["Cs", "4e", 0.4798, 0.2161, 0.2463], ["Np", "2a", 0, 0, 0], ["Np", "2c", 0, 0, 0.5], ["O", "4e", 0.0698, 0.5135, 0.2293], ["O", "4e", 0.0877, 0.2273, 0.0028], ["O", "4e", 0.2671, 0.5588, 0.5418], ["O", "4e", 0.2683, 0.5456, 0.955]], "relaxed_in": "r²SCAN", "starting_structure": "a guess, made by putting other elements into another crystal's structure, and relaxing or resizing it with learned potentials"}, "ground_state": {"method": "r²SCAN", "program": "dft", "energy_above_hull_meV_per_atom": 0, "magnetic_order": "none"}, "run_times": {"this_property": ["r²SCAN single point with electric field gradients (24 atoms, 96 k-points, 800 eV cutoff): 2.3 min on 16 vCPUs (Intel Xeon)."]}}